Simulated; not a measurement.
{"formula": "Mg2B", "space_group": "R3m", "property": "surface energy and work function", "of": {"face": "(1 0 -1 1)", "terminations": ["Mg, with Mg at 0.70 Å and Mg at 1.11 Å beneath it as cut", "B, with B at 0.91 Å beneath it as cut"]}, "method": {"name": "r²SCAN on a slab", "program": "dft", "known_error": "In our r²SCAN tests, work functions were 0.2 eV too low on average and up to 0.7 (37 faces of 16 crystals), and five elements' mean surface energies within 21% of measurement; compounds' are untested."}, "notes": ["The surface stress is rough: in our test on one face of a metal, it went from 0.8 to 1.9 N/m with the mesh and the thickness.", "The cut isn't flat, but goes round some atoms.", "The cut breaks 31.4 Mg–Mg (3.14 to 3.19 Å), 17.1 Mg–B (2.45 Å) and 2.9 B–B (1.81 Å) bonds per nm², for the two new faces together.", "The slab's two sides differ, so its energy and stress are their means, and any pair of numbers is in the order of the terminations.", "The slab is bare and stoichiometric. A learned potential (PET-OMat) chose its cut and starting positions, from which r²SCAN relaxed it, with its middle held. A reconstruction may have been missed, and no other thickness was tried."], "structure": {"cell": {"a": 3.143, "c": 33.3}, "sites": [["Mg", "3a", 0, 0, 0], ["Mg", "3a", 0, 0, 0.0989], ["Mg", "3a", 0, 0, 0.2548], ["Mg", "3a", 0, 0, 0.5108], ["B", "3a", 0, 0, 0.3828], ["B", "3a", 0, 0, 0.7162]], "relaxed_in": "r²SCAN", "starting_structure": "a calculated one from the Alexandria database", "slab": {"atoms": 30, "thickness_A": 13.6, "surface_cell": {"a": 3.14, "b": 11.25, "gamma": 97.9}}}, "values": {"mean_surface_energy_J_per_m2": 1.07, "work_function_eV": [3.66, 4.03], "mean_tensile_surface_stress_averaged_over_directions_N_per_m": 1.0, "outer_atoms_move_out_from_slab_middle_A": [{"Mg": -0.03}, {"B": -0.44}]}, "ground_state": {"method": "r²SCAN", "program": "dft", "energy_above_hull_meV_per_atom": 22, "magnetic_order": "none"}, "notes_on_the_results": {"notes": ["Another cut of this face gives 1.11 J/m², as the mean of its two sides.", "The remaining notes are on the crystal's structure and ground state.", "The crystal's relaxation began in space group Cm with 6 atoms in the primitive cell, and ended within 0.03 Å of the higher symmetry of space group R3m."]}, "run_times": {"this_property": ["The learned potential PET-OMat, first guess at the structure, which DFT may not use (6 atoms): 7 s on 4 vCPUs (Intel Xeon).", "The learned potential PET-OMat, screening and relaxations of candidate slabs, 3 runs (at most 112 atoms): from 49 s (1 face) to 2.3 min (12 faces) on 16 vCPUs (Intel Xeon), summing to 4.2 min.", "r²SCAN relaxation in a fixed cell, 6 runs (cell with vacuum): from 6 s (6 atoms, 144 k-points, 4 steps) to 49 s (30 atoms, 48 k-points, 5 steps) on 16 vCPUs (AMD EPYC), summing to 3.0 min.", "r²SCAN single point, 2 runs (6 atoms, 324 k-points, cell with vacuum): 18 s each on 4 vCPUs (AMD EPYC).", "r²SCAN single point, 7 runs: from 15 s (6 atoms, 1,944 k-points) to 64 s (30 atoms, 90 k-points, cell with vacuum) on 16 vCPUs (AMD EPYC), summing to 4.6 min.", "Together these used 3.2 vCPU-hours.", "These runs were for 6 cuts of its faces together."]}}